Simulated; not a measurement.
{"formula": "InN", "space_group": "P6_3mc", "property": "sound speeds, the Debye temperature, and rough estimates of the thermal conductivity", "method": {"name": "Christoffel's equation for sound, starting from the crystal as relaxed in rev-vdW-DF2", "program": "VASP 6.6.1", "run_in": "rev-vdW-DF2", "by_quantity": ["Debye temperature, longitudinal speed of sound, transverse speed of sound: rev-vdW-DF2, from the elastic constants"], "in_general": "The elastic constants, from strained cells in the ground state's own method, give the speeds and the Debye temperature. Cahill's model gives the conductivity of a glass, and Slack's formula a rough one for the crystal, with no scattering calculated and the anharmonicity guessed from Poisson's ratio. In our test on 51 measured crystals, with r²SCAN's elastic constants, Slack's was typically off by a factor of 2.6, either way. The ground state's own program gives the stresses. Our own scripts fit the elastic constants to them, and apply the published formulas."}, "structure": {"cell": {"a": 3.559, "c": 5.76}, "sites": [["In", "2b", "1/3", "2/3", 0], ["N", "2b", "1/3", "2/3", 0.3784]], "relaxed_in": "rev-vdW-DF2", "starting_structure": "a measured one from the Crystallography Open Database"}, "values": {"longitudinal_sound_speed_of_a_polycrystal_in_km/s": 5.39, "shear_sound_speed_of_a_polycrystal_in_km/s": 2.79, "Debye_mean_of_the_sound_speeds_in_km/s": 3.11, "highest_sound_speed_in_any_direction_in_km/s": 5.6, "lowest_sound_speed_in_any_direction_in_km/s": 2.61, "acoustic_impedance_of_a_polycrystal_in_MRayl": 36.5, "Debye_temperature_from_the_elastic_constants_in_K": 369, "least_lattice_thermal_conductivity_at_300_K_by_Cahill's_model_in_W/(m_K)": 0.87, "lattice_thermal_conductivity_at_300_K_by_Slack's_formula_in_W/(m_K)": null}, "notes_on_the_results": {"notes": ["Sound, from the elastic constants by VASP's rev-vdW-DF2: in a polycrystal 5.39 km/s lengthwise and 2.79 in shear, from a bulk modulus of 127 GPa, a shear modulus of 52.5 GPa and a density of 6.77 g/cm³. Its acoustic impedance is 36.5 MRayl.", "The three waves' speeds in km/s are 5.49, 2.79 and 2.61 along a; 5.60, 2.61 and 2.61 along c. Over all directions they range from 2.61 to 5.60.", "Debye temperature: 369 K, from a mean speed of 3.11 km/s, which is over the single crystal's directions and weights the slowest waves most.", "Cahill's model gives 0.87 W/(m K) at 300 K for the conductivity that its lattice would have as a glass, which is roughly the least that it could have.", "In rev-vdW-DF2 it is a metal, whose electrons carry and scatter heat, so Slack's estimate is left out."]}, "run_times": {"this_calculation": ["The learned potential PET-OMat, finite-difference Hessian to precondition DFT's relaxation, 4 runs (4 atoms): 9 to 12 s each on 4 vCPUs (AMD EPYC), summing to 42 s.", "VASP, rev-vdW-DF2 relaxation in a fixed cell for the elastic constants, 4 runs (4 atoms, 5,733 k-points, 3 steps): 2.4 to 13 min each on 16 vCPUs, summing to 28 min.", "Together these used 7.5 vCPU-hours."]}}